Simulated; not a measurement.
{"material": "Y₅Si₃ on c-BN(110)", "family": "contacts to nitride semiconductors", "design": {"semiconductor": "c-BN", "face": "(110)", "contact": "Y5Si3"}, "name": "Y₅Si₃ on c-BN(110)", "semiconductor": "c-BN", "semiconductor_face": "(110)", "contact": "Y5Si3", "contact_structure": "Mn₅Si₃ type", "contact_space_group": "P6_3/mcm", "spin": "none, so any magnetic order is left out", "terminating_element": null, "segregated_element": null, "method": "Periodic cells of alternating semiconductor and contact, each with two interfaces and its own orientation of the contact, which takes the strain. The learned potential PET-MAD chose each cell's endings and arrangement. Our DFT code then relaxed all but the semiconductor's middle in r²SCAN (PAW, 480 eV). A barrier joins r²SCAN's Fermi level to the bulk's HSE06 band edges through the electrostatic potential in that middle, with spin–orbit coupling in the valence edge. It and the interface energy are means of the cell's two interfaces. The interface energy is against the bulk semiconductor and the strained contact, whose strain energy is the learned potential's, at the chemical potentials given, which are in the middle of any range that is left free, and against the pure element for any added atoms. That with no reservoir has each cell at the potentials that favour it least, of those that the two crystals allow. A relaxation has settled once its forces are under 0.12 eV/Å and the next step promises under 0.03 eV, or once they are under 0.35 eV/Å and two steps have gained under 0.03 eV.", "check_against_measurements": {"summary": "This method failed its comparison with measurements on such contacts. Against published electron barriers of 13 contacts on GaN and AlN, it was 1.16 eV off (root mean square), though studies of n-type and p-type layers differ by more than that among themselves. Within one study, the difference between two contacts was 1.00 eV off, which is worse than the 0.42 eV of predicting none. AlGaN₂, BN, most compounds and interface energies are unchecked. That comparison came before the search was made to favour stoichiometric faces, and a rerun of most of its cases was still worse than predicting none. The calculated gaps of GaN and AlN are 3.15 and 5.61 eV, against a measured 3.43 (Liu et al., MRS Proceedings) and 6.02 (Physical Review B 82, 075208, 2010). So these values are this method's, and aren't known to be a real contact's.", "properties": {}}, "notes": ["with one cell, the barrier is that of the arrangement found, and another search could give a different one", "every interface is clean and at 0 K; the search lets the outer 3 to 4 Å of each crystal mix, which for a reactive metal can take up most or all of the contact, as that may be only 11 Å thick", "the search is short and can miss the lowest arrangement, and the barriers have no image lowering or band bending", "the k-mesh is shifted to leave out the zone's centre, so states at a band's very edge aren't sampled; a negative barrier means that the Fermi level lies in the band, and its size is rough", "VASP supplied the band edges' small steps from the k-mesh to the true extrema, and the spin–orbit shift", "in choosing the cells, any more or less N than a stoichiometric face has was priced at whichever end of the semiconductor's range of chemical potentials favours it least"], "electron_barrier_eV": 2.16, "hole_barrier_eV": 3.62, "hse06_band_gap_eV": 5.78, "interface_energy_J_per_m2": 2.92, "interface_energy_with_no_reservoir_J_per_m2": 3.04, "values_are": "means over the cells", "cells_without_a_result": 0, "barrier_standard_error_eV": 0.27, "barrier_standard_error_is": "from the 0.27 eV by which such a contact's cells usually scatter", "chemical_potentials_against_the_elements_eV": {"B": -1.32, "N": -1.32, "Y": -0.65, "Si": -1.08}, "cells": [{"contact_face": "(10-10)", "contact_strains_percent": [4.7, -2.2], "area_angstrom2": 55.4, "formula": "B96N96Si16Y28", "electron_barrier_eV": 2.16, "hole_barrier_eV": 3.62, "interface_energy_J_per_m2": 2.92, "k_mesh": [4, 4, 1], "largest_force_eV_per_angstrom": 0.198, "relaxation_settled": true, "thickest_mixed_layer_angstrom": 0.0, "contact_atoms": 44, "contact_atoms_over_3.6_angstrom_from_the_semiconductors": 32, "structure_from_the_learned_potential": {"lattice_angstrom": [[5.11, 3.613, 0.0], [-5.11, 7.227, 0.0], [-3.859, 1.819, 41.222]], "species": ["Y", "Y", "Si", "Si", "Si", "Si", "Y", "Y", "Y", "Y", "N", "N", "N", "N", "N", "N", "B", "B", "B", "B", "B", "B", "N", "N", "N", "B", "N", "B", "N", "B", "N", "B", "B", "B", "N", "N", "N", "N", "N", "B", "B", "N", "B", "B", "B", "B", "B", "N", "B", "N", "N", "N", "N", "B", "N", "B", "B", "B", "N", "N", "N", "N", "N", "B", "B", "B", "B", "B", "N", "B", "N", "N", "N", "N", "N", "N", "B", "B", "B", "B", "B", "B", "N", "N", "N", "N", "N", "N", "B", "B", "B", "B", "B", "B", "N", "N", "N", "N", "N", "N", "B", "B", "B", "B", "B", "B", "N", "N", "N", "N", "N", "N", "B", "B", "B", "B", "B", "B", "N", "N", "N", "N", "N", "N", "B", "B", "B", "B", "B", "B", "N", "N", "N", "N", "N", "N", "B", "B", "B", "B", "B", "B", "B", "B", "B", "B", "N", "N", "N", "B", "N", "B", "N", "N", "N", "B", "B", "N", "B", "N", "B", "B", "N", "N", "N", "B", "B", "B", "B", "B", "B", "N", "N", "N", "B", "N", "N", "N", "B", "B", "B", "N", "B", "B", "N", "N", "N", "B", "N", "N", "B", "B", "B", "B", "B", "B", "N", "N", "N", "N", "N", "N", "Y", "Y", "Y", "Y", "Si", "Si", "Si", "Si", "Y", "Y", "Y", "Y", "Si", "Si", "Y", "Y", "Y", "Y", "Y", "Y", "Si", "Si", "Si", "Si", "Y", "Y", "Y", "Y", "Si", "Si", "Y", "Y", "Y", "Y"], "cartesian_positions_angstrom": [[-3.976, 7.059, -14.63], [-1.291, 8.704, -14.593], [-1.051, 5.629, -14.142], [3.427, 4.766, -14.13], [1.547, 1.958, -12.687], [0.951, 8.452, -12.619], [1.116, 5.628, -11.965], [-1.059, 3.216, -11.728], [-2.007, 6.923, -11.658], [4.105, 3.305, -11.604], [2.549, 6.252, -9.625], [0.008, 6.259, -9.596], [-0.005, 2.654, -9.585], [2.589, 2.633, -9.584], [-2.568, 6.275, -9.549], [-0.019, 9.868, -9.548], [-1.283, 1.825, -9.509], [-1.266, 5.462, -9.492], [1.28, 1.984, -9.389], [-3.841, 5.579, -9.356], [1.28, 5.565, -9.338], [-1.28, 9.149, -9.298], [1.279, 8.093, -8.347], [1.276, 0.884, -8.339], [-1.278, 4.47, -8.326], [-2.545, 3.6, -8.33], [1.283, 4.47, -8.318], [0.008, 7.204, -8.312], [3.828, 4.478, -8.305], [-0.012, 3.592, -8.305], [-1.273, 8.07, -8.297], [-2.558, 7.207, -8.278], [2.566, 3.605, -8.278], [-0.008, 0.006, -8.272], [2.55, 6.312, -7.043], [0.006, 2.698, -7.026], [0.003, 6.303, -7.034], [-2.556, 6.311, -7.015], [2.557, 2.698, -7.011], [-1.276, 5.405, -7.002], [-1.277, 1.808, -7.003], [-0.002, 9.927, -7.014], [1.279, 5.409, -6.986], [1.279, 1.806, -6.984], [-3.831, 5.418, -6.988], [-1.278, 9.025, -6.965], [-2.555, 3.61, -5.743], [3.83, 4.513, -5.751], [-0.003, 3.61, -5.733], [1.275, 8.119, -5.754], [-1.28, 4.505, -5.752], [1.278, 0.892, -5.748], [1.279, 4.506, -5.741], [0.002, 7.218, -5.736], [-1.274, 8.116, -5.736], [2.558, 3.611, -5.719], [-2.554, 7.222, -5.723], [-0.002, 0.003, -5.725], [2.553, 6.329, -4.478], [-0.002, 6.324, -4.475], [2.555, 2.703, -4.467], [-0.003, 2.709, -4.473], [-2.55, 6.32, -4.47], [-1.282, 1.807, -4.458], [1.275, 1.805, -4.456], [1.278, 5.423, -4.453], [-1.273, 5.414, -4.458], [-3.828, 5.418, -4.456], [0.004, 9.936, -4.472], [-1.273, 9.032, -4.448], [1.278, 8.13, -3.194], [1.278, 0.903, -3.194], [3.832, 4.517, -3.194], [-1.278, 4.517, -3.194], [-1.278, 8.13, -3.194], [1.278, 4.517, -3.194], [-2.555, 7.227, -3.194], [2.555, 3.613, -3.194], [0.0, 3.613, -3.194], [0.0, 7.227, -3.194], [-5.11, 7.227, -3.194], [-2.555, 3.613, -3.194], [-2.555, 6.323, -1.916], [2.555, 2.71, -1.916], [0.0, 2.71, -1.916], [0.0, 6.323, -1.916], [0.0, 9.936, -1.916], [2.555, 6.323, -1.916], [-1.278, 9.033, -1.916], [-1.278, 1.807, -1.916], [1.278, 5.42, -1.916], [-3.832, 5.42, -1.916], [1.278, 1.807, -1.916], [-1.278, 5.42, -1.916], [-1.278, 8.13, -0.639], [3.832, 4.517, -0.639], [1.278, 4.517, -0.639], [1.278, 8.13, -0.639], [1.278, 0.903, -0.639], [-1.278, 4.517, -0.639], [-5.11, 7.227, -0.639], [0.0, 3.613, -0.639], [-2.555, 3.613, -0.639], [-2.555, 7.227, -0.639], [2.555, 3.613, -0.639], [0.0, 7.227, -0.639], [0.0, 9.936, 0.639], [0.0, 2.71, 0.639], [2.555, 6.323, 0.639], [-2.555, 6.323, 0.639], [2.555, 2.71, 0.639], [0.0, 6.323, 0.639], [1.278, 1.807, 0.639], [1.278, 5.42, 0.639], [-1.278, 5.42, 0.639], [-1.278, 9.033, 0.639], [-1.278, 1.807, 0.639], [-3.832, 5.42, 0.639], [1.278, 0.903, 1.916], [1.278, 4.517, 1.916], [-1.278, 4.517, 1.916], [-1.278, 8.13, 1.916], [3.832, 4.517, 1.916], [1.278, 8.13, 1.916], [2.555, 3.613, 1.916], [-2.555, 3.613, 1.916], [0.0, 7.227, 1.916], [-5.11, 7.227, 1.916], [0.0, 3.613, 1.916], [-2.555, 7.227, 1.916], [2.555, 2.71, 3.194], [2.555, 6.323, 3.194], [0.0, 6.323, 3.194], [0.0, 9.936, 3.194], [0.0, 2.71, 3.194], [-2.555, 6.323, 3.194], [-1.278, 1.807, 3.194], [-1.278, 5.42, 3.194], [-3.832, 5.42, 3.194], [1.278, 1.807, 3.194], [1.278, 5.42, 3.194], [-1.278, 9.033, 3.194], [-2.555, 7.226, 4.446], [-0.005, 7.228, 4.451], [0.004, 3.612, 4.454], [-0.001, -0.002, 4.453], [1.275, 0.903, 4.469], [1.276, 4.519, 4.477], [1.272, 8.123, 4.466], [2.551, 3.61, 4.459], [3.83, 4.514, 4.471], [-2.559, 3.608, 4.466], [-1.281, 8.131, 4.471], [-1.278, 4.507, 4.473], [-2.557, 6.308, 5.733], [1.283, 1.807, 5.726], [-1.275, 9.037, 5.724], [0.001, 2.7, 5.743], [-3.839, 5.412, 5.722], [2.556, 2.707, 5.753], [-1.278, 1.799, 5.736], [-1.277, 5.41, 5.731], [-0.0, 9.935, 5.747], [-0.006, 6.316, 5.744], [2.557, 6.309, 5.758], [1.276, 5.418, 5.742], [-2.552, 7.219, 6.963], [-0.004, 3.606, 6.99], [0.001, 0.004, 6.989], [0.007, 7.228, 6.98], [2.556, 3.611, 7.007], [1.282, 0.893, 7.017], [-1.276, 8.124, 7.014], [1.284, 8.117, 7.014], [2.555, 7.205, 7.013], [3.834, 4.504, 7.029], [-1.284, 4.5, 7.032], [1.274, 4.504, 7.041], [-1.28, 9.046, 8.277], [1.278, 9.02, 8.273], [1.29, 1.807, 8.285], [-2.548, 6.27, 8.299], [3.822, 5.397, 8.309], [-1.268, 5.407, 8.31], [2.556, 2.682, 8.316], [0.001, 2.671, 8.328], [2.558, 6.274, 8.332], [1.291, 5.408, 8.331], [0.003, 9.925, 8.338], [0.008, 6.291, 8.341], [-2.554, 7.354, 9.294], [0.007, 3.778, 9.341], [-0.01, 7.38, 9.36], [0.011, 0.18, 9.392], [-2.538, 3.65, 9.508], [2.554, 3.646, 9.523], [-1.292, 8.067, 9.556], [1.263, 8.083, 9.541], [3.84, 4.47, 9.588], [-3.793, 8.062, 9.598], [-1.27, 4.464, 9.589], [1.276, 4.464, 9.628], [-2.281, 8.754, 11.608], [-3.298, 5.123, 11.658], [2.764, 5.046, 11.723], [-0.172, 3.829, 11.97], [-0.339, 6.657, 12.629], [-4.849, 7.394, 12.695], [-2.347, 3.83, 14.145], [2.128, 2.966, 14.135], [-2.587, 6.909, 14.595], [-0.16, 8.879, 14.636], [0.632, 5.243, 15.129], [-0.677, 1.638, 15.112], [-0.765, 7.089, 17.0], [-4.473, 6.966, 16.997], [-2.591, 4.256, 16.972], [2.428, 2.557, 16.963], [0.577, 5.198, 18.778], [-0.727, 1.622, 18.774], [-0.075, 8.832, 19.365], [-2.629, 7.023, 19.387], [2.194, 2.925, 19.814], [-2.341, 3.898, 19.82], [0.216, 0.284, 21.406], [-0.366, 6.534, 21.412], [-0.077, 3.408, 21.843], [2.477, 5.222, 21.864], [-1.98, 8.815, 22.452], [-3.282, 5.235, 22.46], [1.785, 3.477, 24.224], [-1.924, 3.353, 24.229], [-0.039, 0.641, 24.256], [-0.133, 6.172, 24.27], [-1.928, 8.856, 26.104], [-3.239, 5.253, 26.122]]}, "structure_relaxed_in_r2scan": {"lattice_angstrom": [[5.11, 3.613, 0.0], [-5.11, 7.227, 0.0], [-3.777, 1.789, 41.192]], "species": ["Y", "Y", "Si", "Si", "Si", "Si", "Y", "Y", "Y", "Y", "N", "N", "N", "N", "N", "N", "B", "B", "B", "B", "B", "B", "N", "N", "N", "B", "N", "B", "N", "B", "N", "B", "B", "B", "N", "N", "N", "N", "N", "B", "B", "N", "B", "B", "B", "B", "B", "N", "B", "N", "N", "N", "N", "B", "N", "B", "B", "B", "N", "N", "N", "N", "N", "B", "B", "B", "B", "B", "N", "B", "N", "N", "N", "N", "N", "N", "B", "B", "B", "B", "B", "B", "N", "N", "N", "N", "N", "N", "B", "B", "B", "B", "B", "B", "N", "N", "N", "N", "N", "N", "B", "B", "B", "B", "B", "B", "N", "N", "N", "N", "N", "N", "B", "B", "B", "B", "B", "B", "N", "N", "N", "N", "N", "N", "B", "B", "B", "B", "B", "B", "N", "N", "N", "N", "N", "N", "B", "B", "B", "B", "B", "B", "B", "B", "B", "B", "N", "N", "N", "B", "N", "B", "N", "N", "N", "B", "B", "N", "B", "N", "B", "B", "N", "N", "N", "B", "B", "B", "B", "B", "B", "N", "N", "N", "B", "N", "N", "N", "B", "B", "B", "N", "B", "B", "N", "N", "N", "B", "N", "N", "B", "B", "B", "B", "B", "B", "N", "N", "N", "N", "N", "N", "Y", "Y", "Y", "Y", "Si", "Si", "Si", "Si", "Y", "Y", "Y", "Y", "Si", "Si", "Y", "Y", "Y", "Y", "Y", "Y", "Si", "Si", "Si", "Si", "Y", "Y", "Y", "Y", "Si", "Si", "Y", "Y", "Y", "Y"], "cartesian_positions_angstrom": [[-4.275, 7.166, -14.673], [-1.582, 8.804, -14.544], [-1.355, 5.732, -14.127], [3.15, 4.782, -14.078], [1.304, 2.072, -12.627], [0.689, 8.528, -12.635], [0.652, 5.839, -11.869], [-1.268, 3.233, -11.686], [-2.474, 6.91, -11.731], [3.939, 3.412, -11.566], [2.537, 6.282, -9.596], [0.027, 6.277, -9.573], [-0.001, 2.711, -9.569], [2.594, 2.658, -9.576], [-2.578, 6.303, -9.54], [-0.023, 9.891, -9.541], [-1.271, 1.803, -9.621], [-1.264, 5.453, -9.639], [1.265, 1.998, -9.453], [-3.846, 5.582, -9.385], [1.297, 5.621, -9.276], [-1.276, 9.18, -9.286], [1.275, 8.124, -8.328], [1.272, 0.913, -8.337], [-1.28, 4.5, -8.344], [-2.543, 3.625, -8.348], [1.289, 4.503, -8.3], [0.01, 7.218, -8.33], [3.835, 4.507, -8.308], [-0.02, 3.614, -8.344], [-1.276, 8.092, -8.299], [-2.568, 7.227, -8.32], [2.577, 3.633, -8.306], [-0.011, 0.034, -8.308], [2.558, 6.324, -7.027], [0.0, 2.713, -7.022], [-0.002, 6.316, -7.027], [-2.561, 6.322, -7.022], [2.559, 2.708, -7.016], [-1.283, 5.408, -7.048], [-1.274, 1.809, -7.033], [0.0, 9.94, -7.012], [1.282, 5.427, -6.991], [1.271, 1.819, -7.016], [-3.834, 5.426, -7.007], [-1.275, 9.037, -6.981], [-2.551, 3.61, -5.754], [3.829, 4.515, -5.745], [-0.002, 3.609, -5.751], [1.277, 8.126, -5.749], [-1.278, 4.513, -5.753], [1.277, 0.901, -5.749], [1.279, 4.514, -5.741], [0.002, 7.218, -5.75], [-1.276, 8.122, -5.738], [2.556, 3.611, -5.74], [-2.558, 7.221, -5.749], [-0.003, 0.003, -5.742], [2.556, 6.324, -4.47], [0.001, 6.322, -4.47], [2.556, 2.707, -4.464], [-0.001, 2.71, -4.468], [-2.557, 6.323, -4.47], [-1.277, 1.806, -4.472], [1.276, 1.807, -4.47], [1.279, 5.42, -4.467], [-1.278, 5.419, -4.475], [-3.833, 5.419, -4.469], [0.001, 9.938, -4.467], [-1.275, 9.034, -4.464], [1.278, 8.13, -3.194], [1.278, 0.903, -3.194], [3.832, 4.517, -3.194], [-1.278, 4.517, -3.194], [-1.278, 8.13, -3.194], [1.278, 4.517, -3.194], [-2.555, 7.227, -3.194], [2.555, 3.613, -3.194], [0.0, 3.613, -3.194], [0.0, 7.227, -3.194], [-5.11, 7.227, -3.194], [-2.555, 3.613, -3.194], [-2.555, 6.323, -1.916], [2.555, 2.71, -1.916], [0.0, 2.71, -1.916], [0.0, 6.323, -1.916], [0.0, 9.936, -1.916], [2.555, 6.323, -1.916], [-1.278, 9.033, -1.916], [-1.278, 1.807, -1.916], [1.278, 5.42, -1.916], [-3.832, 5.42, -1.916], [1.278, 1.807, -1.916], [-1.278, 5.42, -1.916], [-1.278, 8.13, -0.639], [3.832, 4.517, -0.639], [1.278, 4.517, -0.639], [1.278, 8.13, -0.639], [1.278, 0.903, -0.639], [-1.278, 4.517, -0.639], [-5.11, 7.227, -0.639], [0.0, 3.613, -0.639], [-2.555, 3.613, -0.639], [-2.555, 7.227, -0.639], [2.555, 3.613, -0.639], [0.0, 7.227, -0.639], [0.0, 9.936, 0.639], [0.0, 2.71, 0.639], [2.555, 6.323, 0.639], [-2.555, 6.323, 0.639], [2.555, 2.71, 0.639], [0.0, 6.323, 0.639], [1.278, 1.807, 0.639], [1.278, 5.42, 0.639], [-1.278, 5.42, 0.639], [-1.278, 9.033, 0.639], [-1.278, 1.807, 0.639], [-3.832, 5.42, 0.639], [1.278, 0.903, 1.916], [1.278, 4.517, 1.916], [-1.278, 4.517, 1.916], [-1.278, 8.13, 1.916], [3.832, 4.517, 1.916], [1.278, 8.13, 1.916], [2.555, 3.613, 1.916], [-2.555, 3.613, 1.916], [0.0, 7.227, 1.916], [-5.11, 7.227, 1.916], [0.0, 3.613, 1.916], [-2.555, 7.227, 1.916], [2.555, 2.71, 3.194], [2.555, 6.323, 3.194], [0.0, 6.323, 3.194], [0.0, 9.936, 3.194], [0.0, 2.71, 3.194], [-2.555, 6.323, 3.194], [-1.278, 1.807, 3.194], [-1.278, 5.42, 3.194], [-3.832, 5.42, 3.194], [1.278, 1.807, 3.194], [1.278, 5.42, 3.194], [-1.278, 9.033, 3.194], [-2.554, 7.23, 4.461], [-0.001, 7.226, 4.469], [0.001, 3.614, 4.465], [-0.001, 0.002, 4.469], [1.277, 0.904, 4.468], [1.278, 4.517, 4.47], [1.275, 8.129, 4.471], [2.556, 3.615, 4.47], [3.833, 4.519, 4.47], [-2.555, 3.614, 4.473], [-1.276, 8.132, 4.468], [-1.276, 4.518, 4.471], [-2.555, 6.323, 5.738], [1.28, 1.812, 5.741], [-1.278, 9.041, 5.741], [0.001, 2.71, 5.74], [-3.834, 5.418, 5.747], [2.555, 2.714, 5.746], [-1.283, 1.808, 5.752], [-1.276, 5.419, 5.747], [0.001, 9.94, 5.751], [0.002, 6.324, 5.753], [2.554, 6.328, 5.755], [1.283, 5.422, 5.751], [-2.552, 7.235, 6.984], [0.008, 3.621, 6.992], [-0.006, 0.016, 7.019], [0.0, 7.239, 7.01], [2.556, 3.62, 7.036], [1.282, 0.904, 7.014], [-1.277, 8.138, 7.01], [1.275, 8.131, 7.019], [2.556, 7.221, 7.051], [3.831, 4.522, 7.021], [-1.272, 4.517, 7.023], [1.279, 4.525, 7.025], [-1.285, 9.068, 8.309], [1.267, 9.031, 8.32], [1.302, 1.826, 8.307], [-2.552, 6.285, 8.297], [3.813, 5.419, 8.345], [-1.267, 5.41, 8.332], [2.56, 2.7, 8.308], [0.012, 2.694, 8.299], [2.553, 6.307, 8.342], [1.29, 5.431, 8.351], [-0.002, 9.946, 8.338], [-0.001, 6.316, 8.327], [-2.551, 7.373, 9.285], [0.02, 3.811, 9.274], [-0.01, 7.385, 9.388], [-0.009, 0.189, 9.455], [-2.537, 3.644, 9.637], [2.562, 3.608, 9.622], [-1.298, 8.082, 9.54], [1.257, 8.107, 9.54], [3.833, 4.516, 9.57], [-3.79, 8.077, 9.575], [-1.248, 4.469, 9.572], [1.26, 4.471, 9.6], [-2.429, 8.827, 11.567], [-3.718, 5.095, 11.73], [2.589, 5.039, 11.69], [-0.591, 4.028, 11.859], [-0.555, 6.714, 12.629], [-5.054, 7.48, 12.625], [-2.591, 3.914, 14.123], [1.915, 2.966, 14.084], [-2.821, 6.987, 14.538], [-0.401, 8.959, 14.675], [0.447, 5.297, 15.105], [-0.892, 1.721, 15.057], [-1.04, 7.169, 16.978], [-4.645, 7.017, 16.977], [-2.785, 4.345, 16.969], [2.188, 2.612, 16.95], [0.381, 5.261, 18.76], [-0.958, 1.683, 18.751], [-0.291, 8.9, 19.329], [-2.84, 7.086, 19.41], [2.007, 2.981, 19.815], [-2.576, 3.972, 19.823], [-0.022, 0.357, 21.367], [-0.548, 6.592, 21.376], [-0.281, 3.47, 21.781], [2.266, 5.287, 21.859], [-2.168, 8.873, 22.43], [-3.508, 5.296, 22.439], [1.526, 3.555, 24.212], [-2.083, 3.4, 24.213], [-0.224, 0.728, 24.22], [-0.357, 6.222, 24.242], [-2.094, 8.903, 26.082], [-3.434, 5.327, 26.132]]}}], "notes_on_the_results": {"notes": ["the search could add or remove atoms at the chemical potentials given, as if from a reservoir, and the interface energy includes what that gained; had the two crystals been their only source, with pure elements left over, the same cells would give 3.04 J/m², or less if those elements reacted in turn"]}, "run_times": ["structure search with the learned potential PET-MAD (236 atoms): 752 s on 16 vCPUs (AMD EPYC).", "r²SCAN relaxation in our DFT code (236 atoms): 529 s on 16 vCPUs (Intel Xeon).", "r²SCAN single point in our DFT code (236 atoms): 871 s on 16 vCPUs (Intel Xeon)."]}